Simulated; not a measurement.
{"film": "amorphous In–Sn–Zn oxide (In:Sn:Zn = 3:1:2)", "defect": "one H in an oxygen vacancy", "series": "Single H atoms in oxygen vacancies in amorphous In–Sn–Zn oxide (In:Sn:Zn = 3:1:2), from site to site", "method": "Plane-wave PAW DFT in our DFT code, at the one k-point (¼, ¼, ¼) and at the film's own fixed lattice. r²SCAN found the structures, with the middle of a smooth cutoff at 330 eV in the searches and then at 540 eV. HSE06, DD-PBE0 and HISS are single points at those structures, at 510 eV. DD-PBE0 has 1/ε∞ = 0.251 of exact exchange, by the film's calculated ε∞, and HISS is a double range-separated hybrid. An even number of electrons was relaxed without spin, and then tested for a lower magnetic state in r²SCAN, but in the hybrids only at saddles with a narrow gap. \"HSE06, relaxed\" is no single point, but has each structure converged again in HSE06. At each charge DFT relaxed starting structures about the site, and for a full shell that stayed there a learned potential proposed more. The lowest form at the site was taken, which needn't be the lowest in the cell. Where hops were searched, it then settled, step by step, into any lower minimum that it reaches with its electrons kept, either over less than 0.2 eV or, if that minimum is no hop away, by a way no higher than its lowest hop. Values are for the settled form unless they say otherwise. Only forms with the H on metal were searched, and a hydroxyl beside trapped electrons may lie lower, as one did by 1.1 eV in r²SCAN in a cell of amorphous SnO₂. Further electrons count as the defect's if a metal within 4.2 Å of the H has a good share of them, so their trap may be a new bond beside it. Some starts at −1 moved metals, an O or the H by 1 to 3 Å to make room for one, and how fast such a form arises is unknown. The learned potential followed up only the first round of those starts, and only where that gave a new or lower form. A formation energy has the Fermi level at the conduction edge, counts O from ½O₂ and H from ½H₂ at rest, and has Kumagai and Oba's correction for a charge's images. A level (q/q′) is the Fermi level at which those charges tie. Levels are counted from the same method's conduction edge in the perfect cell, with its atoms at rest, so a negative one is in the gap and a positive one in the band. That edge is at Γ, from a 2×2×2 mesh. Electrons that spread over more than a quarter of the atoms are the band's, and give no value. Atoms' shares and charges, lengths and harmonic wavenumbers are r²SCAN's. A free energy adds the ideal gas and three modes for each atom that comes or goes, and no other change in the film's vibrations or edges. To see whether the glass itself had relaxed, each full shell's form was undone, with any missing O put back in the best of up to 25 holes. A form one hop away wasn't, and may include such a gain. It's the end of one of the lowest few hops, and others may end lower. A metal counts as bonded to O and to H within 2.65 and 2.45 Å for In, 2.6 and 2.35 Å for Sn and 2.5 and 2.25 Å for Zn. A bond to O is broken or made if it passes that by 0.15 Å on both sides. Coordinates are in Å from the O, the vacant site, the H or the middle of two H.", "film's_making": "The film is modelled by 6 cubic and periodic cells of 145 atoms, with no surface and no hydrogen of their own. They're fully oxidised (In at +3, Sn at +4, Zn at +2), so no cation dopes them, and they have no carriers. A learned potential cooled each from a melt, at 30 K/ps from 1,900 to 700 K, at no pressure. Its cations began mixed at random, and cells so small can't show whether they would separate. r²SCAN relaxed the cells to zero pressure, though a cube keeps a shear stress, mostly of 1 to 2 GPa, and aged them: it put a vacancy (neutral, and +2) or a proton at each O, or a hydride beside each metal atom, relaxed, undid that and relaxed again, and kept forms that were over 0.04 eV lower with no O–O or metal–metal bond. A wider search can still find lower ones. A sputtered or ALD film isn't made so, and its structure may differ.", "known_errors": "A random sample of defects was repeated, across some tens of amorphous oxides of In or Sn with various other cations. At the same structures, 34 r²SCAN levels differed in VASP by 0.03 eV, and 70 formation energies by 0.05 (root mean squares; 2 and 4% of the gap). From each method's conduction edge, 136 levels lay on average 0.53 eV higher in r²SCAN than in the RPA with G₀W₀'s edge, and 0.38 higher in HSE06 (20 and 14% of G₀W₀'s gap). DD-PBE0's and HISS's differed from the RPA's by 2 and 4% of it (root mean squares), though their gaps are 19 and 23% wider. None of those was a one-electron level, or that of a hydroxyl's own search. The following tests are of the same methods in amorphous In–Ga–Zn oxides, and not in this film. At 34 sites r²SCAN's search was repeated with twice the effort and another seed. Of their 60 forms, 49 kept their energy within 0.05 eV. Seven came out lower, by up to 0.4 eV (about 30% of r²SCAN's gap), and four higher, by up to 0.75. Forms in five compositions were relaxed again in cells eight times as large, in r²SCAN at the lower cutoff and with no new search. Some bare vacancies then gave their electrons to the band, and fell by 0.4 to 1.5 eV (30% of r²SCAN's gap or more), so the small cell can hold forms that a film wouldn't. They were all three neutral ones whose filled level lay within 0.3 eV of the conduction edge, three of 13 from there to 0.7, and seven of nine at +1 within 0.6, but none of 13 deeper forms. With electrons kept at the defect, 39 levels moved by 0.05 eV (root mean square; 4% of that gap), and 81 formation energies by 0.06, but 20 others, in which more than five atoms move over 0.5 Å, by 0.18 (15%). Those tests were made before starts that rearrange the film were added at −1. With about twice the starts, that form's energy then stayed within 0.05 eV at 11 of 16 sites, fell at two, by up to 0.7 eV (about half of r²SCAN's gap), and rose at three, by up to 0.5. In cells eight times as large, 20 forms with two electrons trapped beside one H were relaxed again too. Five of the nine whose filled level lay over r²SCAN's conduction edge or within 0.3 eV of it gave them to the band, but none of 11 deeper ones. With their electrons kept, their levels moved by 0.05 eV (root mean square; 3% of r²SCAN's gap).", "lab_check": "Nothing that this method gives for defects in this film has been checked against measurements. Against six measured amorphous oxides with Sn or Mg, HSE06's gaps were on average 31% too narrow, and HISS's and DD-PBE0's 12 and 15% off (root mean squares). What follows is of the same method in oxides of In, Ga and Zn alone. We found no measured thermodynamic level or formation energy of this defect in an amorphous film, so those and their trends with composition are unchecked. In crystalline ZnO, r²SCAN makes H on an O site a shallow donor, as is observed. Five of hydrogen's harmonic wavenumbers in crystalline ZnO and In₂O₃ were 5.3% from measured ones in r²SCAN (root mean square, with the stretches' anharmonicity taken out), which just misses our bar of 5%. This defect's two were 8% low and 5% high. HSE06's gap of amorphous InGaZnO₄ is 21% under measured ones, and DD-PBE0's and HISS's are 8 to 9% over.", "cell": {"atoms": "In30 Sn10 Zn20 O85", "side_Å": 12.29, "film's_density_g/cm³": 6.55}, "site": "cell 2, site 88 (InSnZn2), an O that was chosen at random, apart from its cell's others", "that_O_in_the_perfect_film": {"its_metals_(and_how_many_O_each_has)": "Sn at 2.02 Å (5 O), In at 2.10 Å (5 O), Zn at 2.23 Å (6 O), Zn at 2.25 Å (5 O)", "Bader_charge_e": -1.26, "electron's_potential_energy_over_the_mean_at_O_eV": 0.19, "atoms_within_3.5_Å_xyz": "O 0.00 0.00 0.00; Sn -0.05 1.99 0.35; In -0.77 -0.48 -1.89; Zn -1.39 -0.28 1.72; Zn 1.04 -1.73 0.99; O -2.05 1.58 0.74; O 0.10 0.67 2.64; O 2.61 -0.98 0.07; O -0.86 -2.29 1.44; O 0.27 2.53 -1.58; O 0.98 -1.49 -2.44; O -3.05 -0.98 0.28; O -1.37 -2.55 -1.51; O -2.16 1.06 -2.23; O 1.86 2.62 1.05"}, "cell's_gap_eV": {"r²SCAN": 1.05, "HSE06": 2.12, "DD-PBE0": 2.82, "HISS": 3.04, "HSE06, relaxed": 2.2}, "calculated_static_permittivity_in_the_correction": 14.7, "charges": [{"charge": "+1", "starting_structures": "27", "hydrogen_is": "H on metal", "hydrogen": [{"nearest_O_Å": 2.645, "its_metals": "Sn at 1.80 Å (4 O), In at 2.35 Å (5 O)", "Bader_charge_e": -0.41}], "from_the_chosen_site_Å": 0.6, "film's_change": {"furthest_move": "O by 0.51 Å", "move_over_0.5_Å": "1 O", "bonds_broken": "1 Zn–O", "bonds_made": "1 In–O"}, "atoms_within_3.5_Å_xyz": "H 0.00 0.00 0.00; Sn -0.36 1.70 0.46; In -0.99 -0.87 -1.94; O 2.21 -1.41 0.36; O -2.25 1.04 1.03; O 0.00 2.37 -1.38; Zn -1.73 -0.69 2.11; Zn 0.83 -2.40 1.33; O -0.13 0.11 2.93; O 0.69 -2.01 -2.11; O 1.55 2.23 1.27; O -2.37 0.65 -1.83; Zn 2.84 1.42 0.11; O 2.68 0.54 -1.62; O -1.12 -2.62 1.65; Sn 2.61 -1.60 -1.68", "H's_wavenumbers_cm⁻¹": [1530, 713, 603], "formation_energy_eV": {"r²SCAN": 2.39, "HSE06": 2.35, "DD-PBE0": 2.66, "HISS": 2.91, "HSE06, relaxed": 2.37}, "of_which_the_images'_correction_in_r²SCAN_eV": 0.08, "a_lower_form_one_hop_away": {"hop": "from H on metal to a hydroxyl", "barrier_in_r²SCAN_eV": 0.87, "formation_energy_eV": {"r²SCAN": 1.8, "HSE06": 1.69, "DD-PBE0": 2.01, "HISS": 2.37, "HSE06, relaxed": 1.72}}, "to_add_for_a_free_energy_eV": {"for its O, against 0.2 bar of O₂": {"100 °C": -0.39}, "for its H, against 0.05 bar of H₂": {"100 °C": 0.29, "250 °C": 0.41}, "note": "Those two gases can't be in equilibrium together. In H₂, water sets a far lower potential for O, which wasn't calculated."}}, {"charge": "0", "starting_structures": "7, of which 6 gave electrons to the conduction band", "hydrogen_is": "H on metal", "hydrogen": [{"nearest_O_Å": 2.505, "its_metals": "In at 1.85 Å (5 O), Sn at 1.94 Å (4 O)", "Bader_charge_e": -0.37}], "trapped_electrons": {"of_the_highest_filled_level": "Sn with 4 O has 28% (and gains 0.69 e)"}, "from_the_chosen_site_Å": 0.95, "film's_change": {"furthest_move": "O by 2.62 Å", "move_over_0.5_Å": "5 O, 4 Zn and 2 In", "bonds_broken": "5 In–O, 1 Sn–O and 3 Zn–O", "bonds_made": "4 In–O and 6 Zn–O"}, "trapped_electrons'_Kohn–Sham_level_eV": {"r²SCAN": -0.49, "HSE06": -1.12, "DD-PBE0": -1.8, "HISS": -1.81}, "formation_energy_eV": {"r²SCAN": 5.25, "HSE06": 5.11, "DD-PBE0": 5.13, "HISS": 5.39}}, {"charge": "−1", "starting_structures": "81, of which 63 gave electrons to the conduction band and 1 went to another place or bonding", "hydrogen_is": "H on metal", "hydrogen": [{"nearest_O_Å": 2.597, "its_metals": "In at 1.80 Å (5 O), Zn at 2.11 Å (5 O)", "Bader_charge_e": -0.46}], "trapped_electrons": {"of_the_highest_filled_level": "Sn with 3 O has 28% (and gains 1.04 e)"}, "from_the_chosen_site_Å": 0.57, "film's_change": {"furthest_move": "O by 1.09 Å", "move_over_0.5_Å": "2 O", "bonds_broken": "1 In–O and 1 Sn–O", "bonds_made": "1 In–O and 2 Zn–O"}, "atoms_within_3.5_Å_xyz": "H 0.00 0.00 0.00; In -0.30 0.05 -1.78; Zn -1.01 -0.06 1.86; Sn 0.43 2.26 0.67; O -0.39 -2.01 1.60; O -1.62 1.81 1.04; Zn 1.58 -1.76 1.25; O -2.62 -0.74 0.52; O 0.62 0.96 2.54; O -0.93 -2.28 -1.36; O 1.43 -1.19 -2.25; O 0.56 2.04 -2.15; O 2.93 -0.71 0.29; O -2.03 1.36 -2.02; Sn -1.98 -2.62 0.30; In -3.21 1.23 -0.23", "H's_wavenumbers_cm⁻¹": [1501, 762, 655], "trapped_electrons'_Kohn–Sham_level_eV": {"r²SCAN": 0.08, "HSE06": -0.52, "DD-PBE0": -1.19, "HISS": -1.08, "HSE06, relaxed": -0.61}, "formation_energy_eV": {"r²SCAN": 4.15, "HSE06": 3.69, "DD-PBE0": 3.39, "HISS": 3.57, "HSE06, relaxed": 3.63}, "of_which_the_images'_correction_in_r²SCAN_eV": 0.09, "to_add_for_a_free_energy_eV": {"for its O, against 0.2 bar of O₂": {"100 °C": -0.39}, "for its H, against 0.05 bar of H₂": {"100 °C": 0.3}, "note": "Those two gases can't be in equilibrium together. In H₂, water sets a far lower potential for O, which wasn't calculated."}}], "level_(+1/−1)_from_the_conduction_edge_eV": {"r²SCAN": 0.88, "HSE06": 0.67, "DD-PBE0": 0.36, "HISS": 0.33, "HSE06, relaxed": 0.63}, "that_level_with_the_lower_forms_one_hop_away_eV": {"r²SCAN": 1.18, "HSE06": 1.0, "DD-PBE0": 0.69, "HISS": 0.6, "HSE06, relaxed": 0.96}, "stable_charge_at_the_conduction_edge,_before_any_hop": {"r²SCAN": "+1", "HSE06": "+1", "DD-PBE0": "+1", "HISS": "+1", "HSE06, relaxed": "+1"}, "those_methods_agree_on_it": true, "formation_energy_of_this_site's_vacancy_with_no_H,_before_any_settling_elsewhere,_by_charge_eV": {"+2": {"r²SCAN": 1.67, "HSE06": 1.85, "DD-PBE0": 2.49, "HISS": 3.02}, "0": {"r²SCAN": 2.92, "HSE06": 2.71, "DD-PBE0": 2.73, "HISS": 3.11, "HSE06, relaxed": 2.7}}, "energy_of_filling_it_from_H₂,_for_each_H,_with_electrons_at_the_conduction_edge_eV": {"from charge 0 to +1": {"r²SCAN": -0.54, "HSE06": -0.37, "DD-PBE0": -0.07, "HISS": -0.2, "HSE06, relaxed": -0.33}, "from charge +2 to +1": {"r²SCAN": 0.72, "HSE06": 0.49, "DD-PBE0": 0.17, "HISS": -0.11}}, "notes": ["At charge 0, in r²SCAN, the highest filled level lies over the conduction edge or within 0.6 eV of it, so in a larger cell the band may take its electrons.", "At charge 0, relaxing in HSE06 led to another structure, with a move of 0.8 Å, so that has no value.", "At charge 0, the form given is a separate and much higher structure, and not the lowest charge's form with one electron fewer, so no level is taken from it.", "At charge −1, in r²SCAN, the highest filled level lies over the conduction edge or within 0.3 eV of it, so in a larger cell the band may take its electrons."], "note_on_the_runs": "A run of rough relaxations has up to four, with the time of all and the steps of the longest.", "run_times": ["rough r²SCAN relaxations of a search, in our DFT code, 40 runs (145 atoms): 90 to 2,086 s each on 4 vCPUs (AMD EPYC, Intel Xeon).", "relaxations with a learned potential, and not DFT, 2 runs (145 atoms): 7 to 10 s each on one shared H100.", "r²SCAN relaxation and single point, in our DFT code, 6 runs (145 atoms): 124 to 1,974 s each on 8 vCPUs (AMD EPYC, Intel Xeon).", "single points in HSE06, DD-PBE0, HISS, with the search for lower states, in our DFT code, 4 runs (145 atoms): 38 to 134 s each on one H100.", "HSE06 relaxation and single point, in our DFT code, 4 runs (145 atoms): 21 to 69 s each on one H100.", "r²SCAN force constants by finite differences, in our DFT code, 3 runs (145 atoms): 260 to 714 s each on 8 vCPUs (AMD EPYC, Intel Xeon).", "the molecule O₂ in each method, in our DFT code (2 atoms): 559 s on 8 vCPUs (Intel Xeon).", "the molecule H₂ in each method, in our DFT code (2 atoms): 128 s on 8 vCPUs (AMD EPYC).", "single points in r²SCAN, HSE06, DD-PBE0, HISS, with the search for lower states, in our DFT code (145 atoms): 120 s on one H100.", "single points in HSE06, with the search for lower states, in our DFT code (145 atoms): 35 s on one H100."]}